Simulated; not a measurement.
{"formula": "TiNiPd2Pt2", "space_group": "Pmc2_1", "property": "magnetic ground state among collinear orders", "method": {"name": "r²SCAN", "program": "dft", "known_error": "On metals of V to Ni other than oxides and halides in our tests, it told rightly whether a magnet has a net moment or is an antiferromagnet in 82 of 96, made strong magnets' net moments 14% too large on average, and gave moments to 13 of 22 that have no magnetic order. Its competing phases and elements may have used any of our builds. Put on one zero, their energies agreed within 0.13 meV per atom in nine of ten, but about one magnetic run in fifty ended in another state."}, "notes": ["The moments are spins alone, and a site's is that within a sphere whose radius is about 0.4 of its atom's shortest bond.", "A label such as Pd2 counts that element's sites, in the structure's order.", "The values with spin–orbit coupling rest on a further run, with no atom moved and the spins started along c. All the others leave it out.", "Moments that are too large can reverse the polarisation's sign, as they do in iron.", "In our tests r²SCAN made most magnetic metals' net moments too large, a few by over half. A weak moment can be several times too large, and even a large one may not be real."], "caution": "Some of these results are doubtful; see the notes after them.", "values": {"magnetic_order": "ferromagnetic", "kind_of_order_is_decided_in_this_method": false, "net_moment_μB_per_formula_unit": 0.49, "magnetisation_T": 0.067, "site_moments_μB": {"Ti": -0.08, "Ni": 0.45, "Pd2": 0.04, "Pt1": 0.09, "Pt2": 0.05}, "spin_polarisation_at_fermi_level_percent": -38, "with_spin_orbit": {"sizes_of_spin_moments_μB": {"Ni": 0.39}, "net_spin_moment_μB_per_formula_unit": 0.42}, "without_it_on_the_same_k_points": {"sizes_of_spin_moments_μB": {"Ni": 0.4}, "net_spin_moment_μB_per_formula_unit": 0.43}, "list_of_orders": [{"order": "parallel spins", "energy_meV_per_magnetic_atom": 0}, {"order": "spins opposed in half of the Ni–Ni pairs at 2.75 Å and none at 8.20 Å", "energy_meV_per_magnetic_atom": 3.8}, {"order": "spins opposed in none of the Ni–Ni pairs at 2.75 Å and all at 8.20 Å", "energy_meV_per_magnetic_atom": 4.0}, {"order": "spins opposed in half of the Ni–Ni pairs at 2.75 Å and all at 8.20 Å", "energy_meV_per_magnetic_atom": 4.6}, {"order": "spins opposed in all of the Ni–Ni pairs at 2.75 Å and all at 8.20 Å (0.3 μB on Ni)", "energy_meV_per_magnetic_atom": 7.4}]}, "structure": {"cell": {"a": 3.806, "b": 8.2, "c": 5.495}, "sites": [["Ti", "2a", 0, 0.1663, 0], ["Ni", "2b", 0.5, 0.0001, 0.2492], ["Pd", "2a", 0, 0.4952, 0.9956], ["Pd", "2b", 0.5, 0.3217, 0.7464], ["Pt", "2a", 0, 0.1427, 0.4995], ["Pt", "2b", 0.5, 0.3175, 0.2426]], "relaxed_in": "r²SCAN", "starting_structure": "a calculated one from the Alexandria database"}, "ground_state": {"method": "r²SCAN", "program": "dft", "energy_above_hull_meV_per_atom": 19}, "notes_on_the_results": {"notes": ["By their coarse meshes of k-points, the list's energies can be several meV off.", "The polarisation is averaged over about 0.1 eV, and is negative since it favours the minority spin.", "The magnetic order is undecided, since the lowest states are too close to rank with confidence. One of them has opposed spins and no net moment, and the values are for another. DFT often gives a metal weak moments that the real one lacks, so this one's may not be real.", "This is the lowest state found from 13 collinear starts. The list's distances and energies, per Ni, are from rougher runs with fewer k-points, on the structure relaxed from parallel spins. With the full k-points, and relaxed only where that promised a gain, the best other state of short period (spins opposed in none of the pairs at 2.75 Å and all at 8.20 Å) lies 3.9 meV per Ni higher. An order that turns over less often, as with two layers up and two down, or unevenly, as with one spin in four, lies closer to parallel spins, at +3.5 meV per Ni with the full k-points, but isn't counted as the best other state. The list leaves out further states, from +7.9 up."]}}